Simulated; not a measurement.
{"formula": "Ti8RhBi2", "space_group": "C2/m", "property": "relaxed structure and formation energy", "method": {"name": "r²SCAN", "program": "dft", "known_error": "On alloys and other crystals with few anions or none in our tests, it missed measured formation enthalpies by 0.05 eV per atom and volumes by 1.5% on average. Its competing phases and elements may have used any of our builds. Put on one zero, their energies agreed within 0.13 meV per atom in nine of ten, but about one magnetic run in fifty ended in another state."}, "notes": ["A learned potential took the relaxation's first steps, and DFT finished it. No distortion of lower symmetry was looked for, except any that an order of spins or orbitals brings, so the crystal may be unstable against one.", "The values with spin–orbit coupling rest on a further run, with no atom moved and the spins started along c. All the others leave it out. In our tests on four compounds of Pb, formation energies lay 0.12 eV per atom below measured enthalpies on average without the coupling, and 0.03 below with it.", "The hull is built from a list of measured and predicted phases of these elements, in the same method. Most of those were relaxed by a learned potential and then loosely by DFT, which in a few left the potential's cell as it was.", "In our tests the cohesive energies of 22 transition metals missed by 0.4 eV per atom on average, and a compound carries its elements' errors in proportion.", "Without spin–orbit coupling, which lowers free atoms of Tl, Pb, Bi and Po, the cohesive energy is too high.", "The states at the Fermi level are averaged over about 0.1 eV.", "A label such as Ti1 counts that element's sites, in the structure's order.", "The formation energy is relative to ω-Ti (lower in r²SCAN than its usual form), fcc Rh and rhombohedral Bi.", "Our list of phases has no other structure of this formula, so none was compared.", "r²SCAN can give a metal moments that are too large, or that the real one lacks, and can choose the wrong order."], "caution": "Some of these results are doubtful; see the notes after them.", "values": {"formation_energy_eV_per_atom": -0.227, "energy_above_hull_meV_per_atom": 92, "cohesive_energy_eV_per_atom": 4.54, "band_gap_eV": 0.0, "states_at_fermi_level_per_eV_per_atom": 0.73, "unenhanced_sommerfeld_coefficient_mJ_per_K2_per_mol_of_atoms": 1.72, "density_g_per_cm3": 7.58, "volume_Å3_per_atom": 18.0, "magnetic_order": "antiferromagnetic", "kind_of_order_is_decided_in_this_method": false, "net_moment_μB_per_formula_unit": 0.0, "formation_energy_with_spin_orbit_eV_per_atom": -0.203, "band_gap_with_spin_orbit_eV": 0.0, "states_at_fermi_level_with_spin_orbit_per_eV_per_atom": 0.73, "dimensions_of_bonding": 3, "is_polar": false, "nearest_neighbours_Å": {"Ti–Rh": 2.36, "Ti–Ti": 2.57, "Ti–Bi": 2.86}, "neighbours": {"Ti1": "8 Ti at 2.57 to 3.26 Å, 2 Rh at 2.81 and 3.17 Å and 2 Bi at 2.92 Å", "Ti2": "1 Rh at 2.36 Å, 8 Ti at 2.69 to 3.29 Å and 3 Bi (2 at 2.91 and 1 at 2.97 Å) [distorted anticuboctahedron]", "Ti3": "8 Ti at 2.84 to 3.29 Å and 4 Bi (1 at 2.86, 1 at 3.05 and 2 at 3.10 Å)", "Ti4": "2 Rh at 2.85 Å, 9 Ti at 2.88 to 3.26 Å and 3 Bi (1 at 3.04, 1 at 3.16 and 1 at 3.25 Å)", "Rh": "10 Ti (2 at 2.36 and 8 at 2.81 to 3.17 Å, the nearest two 180° apart)", "Bi": "12 Ti at 2.86 to 3.25 Å"}, "shortest_distances_of_other_pairs_Å": {"Rh–Bi": 3.59}, "lowest_mixture_of_other_formulas": [{"formula": "Ti3Bi", "space_group": "C2/m", "share_of_atoms": 0.727, "formation_energy_eV_per_atom": -0.189, "structure_is_from": "our own calculations"}, {"formula": "Ti2Rh", "space_group": "I4/mmm", "share_of_atoms": 0.273, "formation_energy_eV_per_atom": -0.667, "structure_is_from": "the Materials Project"}], "energy_above_that_mixture_meV_per_atom": 92}, "structure": {"cell": {"a": 15.376, "b": 4.776, "c": 5.41, "beta": 94.79}, "sites": [["Ti", "4i", 0.0829, 0, 0.5568], ["Ti", "4i", 0.1515, 0, 0.1146], ["Ti", "4i", 0.2672, 0, 0.6537], ["Ti", "4i", 0.4572, 0, 0.7283], ["Rh", "2a", 0, 0, 0], ["Bi", "4i", 0.3449, 0, 0.1913]], "relaxed_in": "r²SCAN", "before_relaxation": {"source": "a calculated one from the Alexandria database", "space_group": "C2/m", "cell": {"a": 15.481, "b": 4.762, "c": 5.409, "beta": 94.31}, "sites": [["Ti", "4i", 0.0827, 0, 0.5588], ["Ti", "4i", 0.1535, 0, 0.1196], ["Ti", "4i", 0.267, 0, 0.658], ["Ti", "4i", 0.4568, 0, 0.7276], ["Rh", "2a", 0, 0, 0], ["Bi", "4i", 0.3451, 0, 0.1937]]}}, "notes_on_the_results": {"notes": ["The magnetic order is undecided, since the lowest states are too close to rank with confidence."]}, "run_times": {"relaxation_and_ground_state": ["The learned potential PET-MAD, first guess at the structure, which DFT may not use (11 atoms): 15 s on 4 vCPUs (AMD EPYC).", "r²SCAN single point (11 atoms, 60 k-points, spin-polarised): 92 s on 4 vCPUs (Intel Xeon).", "r²SCAN relaxation, 6 runs: from 20 s (11 atoms, 192 k-points, 7 steps) to 2.6 min (22 atoms, 108 k-points, spin-polarised, 6 steps) on 16 vCPUs, summing to 7.5 min.", "r²SCAN single point (11 atoms, 240 k-points, light settings): 23 s on 4 vCPUs (Intel Xeon).", "r²SCAN single point, 33 runs (spin-polarised): from 11 s (11 atoms, 240 k-points, light settings) to 2.7 min (44 atoms, 60 k-points, light settings) on 16 vCPUs, summing to 29 min.", "r²SCAN single point with band energies (22 atoms, 288 k-points, bands at 178 k-points, spin-polarised): 2.9 min on 16 vCPUs (Intel Xeon).", "r²SCAN single point with density of states (22 atoms, 48 k-points, 384-point k-mesh for the density of states, spin-polarised): 74 s on 16 vCPUs (Intel Xeon).", "r²SCAN+SOC single point with density of states (22 atoms, 48 k-points, 384-point k-mesh for the density of states): 4.2 min on 16 vCPUs (Intel Xeon).", "Together these used 12 vCPU-hours."]}}